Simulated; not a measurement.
{"formula": "Cu2CmO4", "space_group": "I4_1/a", "property": "relaxed structure and formation energy", "method": {"name": "r²SCAN+U (U = 3 eV on Cu)", "program": "dft", "known_error": "On oxides, oxysalts and halides of mono- and divalent Cu in our tests, each left out of the fit of its elements' energies, it missed measured formation enthalpies by 0.02 eV per atom on average."}, "notes": ["DFT took every step of the relaxation. No distortion of lower symmetry was looked for, except any that an order of spins or orbitals brings, so the crystal may be unstable against one.", "The values with spin–orbit coupling rest on a further run, with no atom moved and the spins started along c. All the others leave it out. With Pa to Cm we haven't tested the coupling's effect on the formation energy against measurement, and it can differ much between functionals and between programs.", "The hull is built from a list of measured and predicted phases of these elements, in the same method. Most of those were relaxed by a learned potential and then loosely by DFT, which in a few left the potential's cell as it was.", "The energies of the metals with a U, and of O₂, F₂ and Cl₂, each have a shift that is fitted to measured formation enthalpies.", "The density takes Cm's mass number as 247.", "Nearly all the compounds of Cm from which the hull is built are copies of like elements' compounds, so a missing competing phase is likelier than usual.", "Curium has no stable isotope, so this crystal is radioactive.", "Its two gaps alone don't show whether spin–orbit coupling has inverted the bands.", "In our tests on ten oxides and oxychlorides of divalent Cu, the gap in r²SCAN with a U missed measured ones by 0.4 eV on average, and was from 1.0 too narrow to 0.4 too wide.", "With spin–orbit coupling a gap in r²SCAN+U is usually too narrow, unless the bands are inverted, so it needn't be nearer the real one than the gap without.", "r²SCAN+U can choose the wrong magnetic order, or give one to a crystal that really has none."], "caution": "Some of these results are doubtful; see the notes after them.", "values": {"formation_energy_eV_per_atom": -1.815, "energy_above_hull_meV_per_atom": 0, "band_gap_eV": 0.65, "gap_is_direct": false, "least_direct_gap_eV": 0.72, "density_g_per_cm3": 9.07, "volume_Å3_per_atom": 11.47, "magnetic_order": "antiferromagnetic", "kind_of_order_is_decided_in_this_method": false, "net_moment_μB_per_formula_unit": 0.0, "formation_energy_with_spin_orbit_eV_per_atom": -1.809, "band_gap_with_spin_orbit_eV": 0.4, "dimensions_of_bonding": 3, "is_polar": false, "nearest_neighbours_Å": {"Cu–O": 1.89, "Cm–O": 2.43}, "neighbours": {"Cu": "4 O (2 at 1.89 and 2 at 1.91 Å) and 2 Cu at 2.88 Å [CuO₄ square, angles 86 to 94°]", "Cm": "8 O (4 at 2.43 and 4 at 2.45 Å) [distorted CmO₈ triangular dodecahedron]", "O": "2 Cu at 1.89 and 1.91 Å (113° apart) and 2 Cm at 2.43 and 2.45 Å"}, "shortest_distances_of_other_pairs_Å": {"Cu–Cm": 3.44, "Cm–Cm": 3.76}, "lowest_mixture_of_other_formulas": [{"formula": "CuO", "space_group": "C2/c", "share_of_atoms": 0.571, "formation_energy_eV_per_atom": -0.813, "structure_is_from": "the Materials Project"}, {"formula": "CmO2", "space_group": "Fm-3m", "share_of_atoms": 0.429, "formation_energy_eV_per_atom": -3.125}], "energy_above_that_mixture_meV_per_atom": -11}, "structure": {"origin_choice": 2, "cell": {"a": 5.76, "c": 9.676}, "sites": [["Cu", "8c", 0, 0, 0], ["Cm", "4b", 0, 0.25, 0.625], ["O", "16f", 0.1436, 0.0341, 0.8237]], "relaxed_in": "r²SCAN+U (U = 3 eV on Cu)", "before_relaxation": {"source": "a guess, made by putting other elements into another crystal's structure, with its cell estimated from like compounds, by learned potentials and a fit to DFT's volumes", "space_group": "I4_1/a", "origin_choice": 2, "cell": {"a": 5.668, "c": 9.825}, "sites": [["Cu", "8c", 0, 0, 0], ["Cm", "4b", 0, 0.25, 0.625], ["O", "16f", 0.1506, 0.0482, 0.8225]]}}, "notes_on_the_results": {"notes": ["Through its 4 O, Cu shares edges with 2 Cm, and corners with 4 Cu (Cu–O–Cu 113°) and 4 Cm. Through its 8 O, Cm shares edges with 4 Cu and 4 Cm, and corners with 8 Cu.", "The formation energy is relative to Cu's fitted energy, antiferromagnetic distorted double hcp Cm and O₂'s fitted energy.", "Another structure of this formula, one built by analogy with a form of SmCu₂O₄, in space group C2/c, is level with the crystal, and has nearly the same volume.", "The relaxed crystal is itself among the listed phases, one built by analogy with a form of NdCu₂O₄.", "The magnetic order is undecided, since the runs disagree on how the lowest states rank.", "In its magnetic order, a distortion strains the crystal by up to 2.1% and shifts atoms by up to 0.06 Å, which is averaged out in the structure that is given. Before that averaging, half of Cu has 4 O (2 at 1.84 and 2 at 1.86 Å) and half has 4 O (2 at 1.93 and 2 at 1.96 Å).", "Occupations of the d shells' natural orbitals, out of 1 for each spin, with U = 3 eV on Cu: half of Cu, majority 1.00 × 2, 0.99, 0.97, 0.66 and minority 1.00, 0.99 × 2, 0.98, 0.65; half of Cu, majority 1.00 × 2, 0.99, 0.98 × 2 and minority 1.00, 0.99 × 2, 0.97, 0.40.", "The electrons with a U may settle in several states, and this is the lowest that a search found in this cell.", "The band gap is indirect, from the zone-boundary point k = (0.5, 0, 0.5) to the zone-boundary point k = (0, 0, 1). The least direct gap lies at a point near k = (0.15, 0.04, 1). Here k is in the reciprocal axes of the conventional cell."]}, "run_times": {"relaxation_and_ground_state": ["r²SCAN+U single point, 19 runs (14 atoms, spin-polarised): from 45 s (4×4×4 k-mesh) to 2.8 min (60 k-points) on 4 vCPUs (Intel Xeon), summing to 28 min.", "r²SCAN+U single point, 30 runs (spin-polarised): from 23 s (14 atoms, 72 k-points, light settings) to 7.1 min (28 atoms, 128 k-points) on 16 vCPUs (Intel Xeon), summing to 57 min.", "r²SCAN+U search for the lowest filling of the orbitals, 3 runs (14 atoms, 16 k-points, spin-polarised, light settings): 34 to 75 s each on 4 vCPUs (Intel Xeon), summing to 2.6 min.", "r²SCAN+U relaxation, 8 runs (spin-polarised): from 79 s (14 atoms, 245 k-points, 8 steps) to 16 min (28 atoms, 75 k-points, 10 steps) on 16 vCPUs (Intel Xeon), summing to 57 min.", "r²SCAN+U single point with band energies, 3 runs (14 atoms, spin-polarised): from 67 s (75 k-points, bands at 20 k-points) to 5.6 min (256 k-points, bands at 409 k-points) on 16 vCPUs (Intel Xeon), summing to 9.8 min.", "r²SCAN+U+SOC single point with band energies, 2 runs (14 atoms, 75 k-points): 4.1 min (bands at 20 k-points) and 11 min (with a search for the band edges over many further k-points) on 16 vCPUs (Intel Xeon).", "Together these used 39 vCPU-hours."]}}